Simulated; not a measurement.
{"formula": "C19H14F3OP", "space_group": "P-1", "property": "orbital make-up of the electronic states", "method": {"name": "r²SCAN+rVV10, with Löwdin's projections of the states", "program": "our DFT code", "known_error": "In our tests on 61 crystals, our DFT code and VASP agreed within 0.05 eV on a centre and 1 point on a share nine times in ten, but another choice of orbitals often changes a share by 10 to 60% of itself, and typically moves a centre by 0.1 eV, or by 0.3 for an early metal's d and 0.7 for a metal's p."}, "notes": ["Our DFT code projects the states on free atoms' orbitals, made orthogonal by Löwdin's method, and our own script averages over energy, so counts and shares are approximate.", "A shell's centre is the mean energy of the middle 80% of its filled states, over all its element's atoms, and its marks are the means around their 10% and 90% points. Its count includes its share of the bonds, so a formally empty shell has one too.", "What a shell has below the lowest energy that is counted, as in the 2s bands of N, O and F, is left out, so its count can be short.", "Energies are from the valence-band top, and states are counted down to −12 eV. A shell may have gaps between its marks, so its centre is a mean and needn't be a level. Weight in a distant band can pull a mark far out, and the centre too.", "The shares of the highest filled and the lowest empty state are means over any states that are degenerate with them. Those within 0.3 eV can differ, since a flatter band nearby can outweigh that state.", "The rest of the states lies in shells that aren't named, such as most elements' outer s, or in no orbital, as between the atoms.", "The remaining notes are on the crystal's structure and ground state.", "In a crystal of molecules, the gap in r²SCAN+rVV10 was typically 35 to 45% narrower than by G₀W₀ in our tests."], "structure": {"cell": {"a": 8.334, "b": 9.708, "c": 10.829, "alpha": 64.66, "beta": 76.17, "gamma": 73.14}, "sites": [["C", "2i", 0.0012, 0.2415, 0.0718], ["C", "2i", 0.0594, 0.78, 0.6932], ["C", "2i", 0.0524, 0.315, 0.7076], ["C", "2i", 0.1067, 0.7931, 0.8036], ["C", "2i", 0.0915, 0.1531, 0.7667], ["C", "2i", 0.0922, 0.2624, 0.2913], ["C", "2i", 0.1693, 0.8086, 0.556], ["C", "2i", 0.152, 0.2853, 0.056], ["C", "2i", 0.1599, 0.3943, 0.5963], ["C", "2i", 0.1987, 0.2937, 0.1667], ["C", "2i", 0.2393, 0.0702, 0.7156], ["C", "2i", 0.3267, 0.8064, 0.9664], ["C", "2i", 0.3297, 0.9122, 0.021], ["C", "2i", 0.3059, 0.3119, 0.5442], ["C", "2i", 0.3696, 0.6464, 0.0451], ["C", "2i", 0.3466, 0.1498, 0.6038], ["C", "2i", 0.3739, 0.8584, 0.1526], ["C", "2i", 0.418, 0.5924, 0.1747], ["C", "2i", 0.4194, 0.6991, 0.2287], ["H", "2i", 0.0051, 0.0911, 0.8508], ["H", "2i", 0.0329, 0.7662, 0.0149], ["H", "2i", 0.0633, 0.6206, 0.2537], ["H", "2i", 0.1299, 0.2677, 0.3778], ["H", "2i", 0.1284, 0.5204, 0.5486], ["H", "2i", 0.2328, 0.3112, 0.9576], ["H", "2i", 0.2985, 0.0365, 0.961], ["H", "2i", 0.319, 0.3198, 0.16], ["H", "2i", 0.3656, 0.5641, 0.0033], ["H", "2i", 0.3739, 0.9416, 0.1949], ["H", "2i", 0.3886, 0.3725, 0.4563], ["H", "2i", 0.4563, 0.6582, 0.3301], ["H", "2i", 0.4552, 0.4676, 0.2321], ["H", "2i", 0.4594, 0.0857, 0.5622], ["P", "2i", 0.2962, 0.8604, 0.7902], ["O", "2i", 0.4494, 0.7929, 0.7139], ["F", "2i", 0.0857, 0.8225, 0.4577], ["F", "2i", 0.2283, 0.9398, 0.5083], ["F", "2i", 0.3049, 0.6895, 0.5619]], "relaxed_in": "r²SCAN+rVV10", "starting_structure": "a measured one from the Crystallography Open Database"}, "values": {"filled_shells": {"C 2p": {"electrons_per_atom": 2.9, "centre_eV": -3.95, "lower_mark_eV": -9.0, "upper_mark_eV": -0.3}, "H 1s": {"electrons_per_atom": 0.7, "centre_eV": -4.94, "lower_mark_eV": -9.1, "upper_mark_eV": -2.2}, "P 3p": {"electrons_per_atom": 1.9, "centre_eV": -4.67, "lower_mark_eV": -9.2, "upper_mark_eV": -2.1}, "O 2p": {"electrons_per_atom": 5.0, "centre_eV": -1.43, "lower_mark_eV": -4.1, "upper_mark_eV": -0.1}, "F 2p": {"electrons_per_atom": 5.3, "centre_eV": -5.43, "lower_mark_eV": -9.3, "upper_mark_eV": -3.5}}, "shares_within_0.3_eV_of_the_valence_band_top_percent": {"C 2p": 80, "O 2p": 18, "the rest": 2}, "shares_within_0.3_eV_of_the_conduction_band_bottom_percent": {"C 2p": 84, "P 3p": 4, "F 2p": 2, "O 2p": 1, "the rest": 9}, "shares_of_the_highest_filled_state_percent": {"C 2p": 89, "O 2p": 9, "the rest": 1}, "shares_of_the_lowest_empty_state_percent": {"C 2p": 83, "P 3p": 5, "O 2p": 2, "F 2p": 1, "the rest": 9}}, "ground_state": {"method": "r²SCAN+rVV10", "program": "our DFT code", "energy_above_hull_meV_per_atom": 221, "magnetic_order": "none"}, "notes_on_the_results": {"notes": ["The remaining notes are on the crystal's structure and ground state.", "Its volume ends 6% smaller than in the measured structure from which it began. The calculation leaves out thermal and zero-point expansion."]}, "run_times": {"this_property": ["Our DFT code, r²SCAN+rVV10 single point with density of states (76 atoms, 36 k-points, 294-point k-mesh for the density of states): 4.2 min on 16 vCPUs (Intel Xeon)."]}}